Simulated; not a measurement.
{"formula": "Sc5AsSe4", "space_group": "Immm", "property": "electron–phonon coupling and superconductivity", "method": {"name": "Harmonic phonons and their coupling to the electrons by linear response in r²SCAN, without spin–orbit coupling, and then the isotropic Eliashberg equations, with an assumed μ* of 0.13, the conventional value (arXiv:cond-mat/9604124), which we take at the phonons' root mean square energy", "program": "dft", "known_error": "In our tests on 39 superconductors it gave 0.3 to 5.5 times the measured transition temperature, and typically 1.3 times, on 20 its λ was typically 1.5 times the value inferred from experiment, and a few metals that hardly superconduct, or don't, got transitions of up to 12 K."}, "notes": ["The mesh of phonons stands for a supercell 12 Å wide. The electrons' smearing of 0.4 eV, with which the phonons were calculated, can hide a weak charge-density wave. For the sums over the Fermi surface, the phonons and their coupling were interpolated onto a much denser mesh.", "Spin fluctuations are left out, and if they are strong here they would lower the transition, or remove it.", "Our own script gets the gap at 0 K, which is Δ and not 2Δ, from the isotropic transition by Mitrović's fit, the coherence length from that gap, and the penetration depth from λ and the plasma energy, as means over directions for a crystal without defects."], "caution": "Some of these results are doubtful; see the notes after them.", "values": {"electron_phonon_coupling_lambda": 0.63, "lambda_by_the_element_that_moves": {"Sc": 0.33, "As": 0.05, "Se": 0.25}, "three_lowest_branches_share_of_lambda_percent": 22, "most_strongly_coupled_share_of_the_zone_that_gives_half_of_lambda_percent": 40, "superconducting_temperature_K": 3.1, "superconducting_temperature_at_other_mu_star_K": {"0.10": 4.4, "0.16": 2.0}, "superconducting_temperature_anisotropic_K": 3.5, "superconducting_temperature_by_mcmillans_formula_K": 3.4, "superconducting_temperature_by_allen_and_dynes_formula_K": 3.5, "superconducting_gap_meV": 0.48, "gap_spread_percent": 64, "london_penetration_depth_nm": 48, "coherence_length_nm": 170, "sommerfeld_coefficient_with_phonon_enhancement_mJ_per_K2_per_mol_of_formula_units": 21, "states_of_both_spins_at_fermi_level_per_eV_per_atom": 0.54, "plasma_energy_eV": 5.2, "root_mean_square_fermi_speed_1e6_m_per_s": 0.62, "coupling_weighted_logarithmic_mean_phonon_energy_meV": 15, "coupling_weighted_root_mean_square_phonon_energy_meV": 18, "lambda_times_mean_square_phonon_energy_meV2": 190, "phonon_energy_below_which_half_of_lambda_lies_meV": 15, "highest_phonon_energy_meV": 32}, "structure": {"cell": {"a": 3.865, "b": 5.454, "c": 19.349}, "sites": [["Sc", "2a", 0, 0, 0], ["Sc", "4i", 0, 0, 0.2013], ["Sc", "4i", 0, 0, 0.4045], ["As", "2d", 0.5, 0, 0.5], ["Se", "4j", 0.5, 0, 0.1011], ["Se", "4j", 0.5, 0, 0.3011]], "relaxed_in": "r²SCAN", "starting_structure": "a calculated one from the Alexandria database"}, "ground_state": {"method": "r²SCAN", "program": "dft", "energy_above_hull_meV_per_atom": 20, "magnetic_order": "none"}, "notes_on_the_results": {"notes": ["The anisotropic transition temperature is from equations that let the gap vary over the Fermi surface, and follow the density of states away from the Fermi level. At a quarter of that temperature, the middle 90% of the states at the Fermi level have gaps of 0.34 to 0.66 meV, a spread of 64% of their mean.", "With an eighth of the points on the mesh for the Fermi surface, λ comes out 1% lower, and the transition 0.1 K lower. The full mesh's density of states is within 3% of the converged one. The phonons' own mesh wasn't refined. The phonons were calculated directly at none of the wavevectors that would double the primitive cell, so an instability there could be missed."]}, "run_times": {"this_property": ["r²SCAN single point, 2 runs (10 atoms): 10 s (48 k-points) and 14 s (480 k-points) on 4 vCPUs (Intel Xeon).", "r²SCAN relaxation (10 atoms, 240 k-points, 4 steps): 45 s on 4 vCPUs (Intel Xeon Platinum 8375C).", "r²SCAN DFPT electron–phonon coupling with its ground state, Boltzmann resistivity and Eliashberg equations (10 atoms, 243 k-points, 9-point q-mesh, 4,608-point fine k- and q-mesh): 25 min on 60 vCPUs (Intel Xeon).", "Together these used 26 vCPU-hours."]}}